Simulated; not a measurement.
{"formula": "Ba3SnO", "space_group": "Pm-3m", "property": "shifts of the vibrations at Γ with pressure", "method": {"name": "harmonic modes at Γ, from force constants by displacements in r²SCAN+rVV10, in cells with 2% less and more volume, with the shape and atoms relaxed", "program": "The DFT code, with our own scripts for the modes and their slopes", "known_error": "In our only test on a metal, Sb, the slope was nearly twice the measured one, while in 14 insulators without moments, half of 62 measured slopes, all under 10 cm⁻¹ per GPa, were met within 0.4."}, "notes": ["A Grüneisen parameter is −d ln ν/d ln V, and a slope is that times the frequency over the bulk modulus, both at zero pressure and 0 K.", "Under 50 cm⁻¹ neither a Grüneisen parameter nor a slope counts as a value, since a small error in the forces can change them much.", "In our tests, two codes' Grüneisen parameters differed by up to 0.15 for lines above 170 cm⁻¹, and mostly by up to 0.4 for those from 90 to 150, and none under 90 was compared. For a line near 90 cm⁻¹ that pressure softens fast, they were −5.9 and −4.4.", "The k-points can move a metal's low modes far: in our tests a denser mesh raised one by half in one metal, and made a large imaginary one real in another.", "The values leave out spin–orbit coupling."], "caution": "Some of these results are doubtful; see the notes after them.", "values": {"highest_mode_slope_cm-1_per_GPa": 9.1, "highest_mode_gruneisen_parameter": 2.19, "least_gruneisen_parameter_of_modes_from_50_cm-1": 1.1, "modes": [{"frequency_cm-1": 43, "symmetry": "T2u", "allowed_in": "neither Raman nor infrared", "gruneisen_parameter": null, "slope_cm-1_per_GPa": null, "kinetic_energy_and_motion": "Ba 100%"}, {"frequency_cm-1": 67, "symmetry": "T1u", "allowed_in": "infrared", "gruneisen_parameter": 2.6, "slope_cm-1_per_GPa": 4.1, "kinetic_energy_and_motion": "Sn 78%, Ba 22%"}, {"frequency_cm-1": 113, "symmetry": "T1u", "allowed_in": "infrared", "gruneisen_parameter": 1.1, "slope_cm-1_per_GPa": 2.9, "kinetic_energy_and_motion": "Ba 100%"}, {"frequency_cm-1": 176, "symmetry": "T1u", "allowed_in": "infrared", "gruneisen_parameter": 2.19, "slope_cm-1_per_GPa": 9.1, "kinetic_energy_and_motion": "O 97%; stretches Ba–O"}], "bulk_modulus_GPa": 42}, "structure": {"cell": {"a": 5.436}, "sites": [["Ba", "3c", 0, 0.5, 0.5], ["Sn", "1a", 0, 0, 0], ["O", "1b", 0.5, 0.5, 0.5]], "relaxed_in": "r²SCAN+rVV10", "starting_structure": "a measured one from the Crystallography Open Database"}, "ground_state": {"method": "r²SCAN+rVV10", "program": "dft", "energy_above_hull_meV_per_atom": 0, "magnetic_order": "none"}, "notes_on_the_results": {"notes": ["If it's really a metal, free electrons largely hide the infrared lines.", "Its harmonic spectrum, by frozen waves, has a mode of 12i cm⁻¹ at R, so the crystal may distort at 0 K, and all of this is for the undistorted structure.", "The remaining notes are on the crystal's structure and ground state.", "The ground state's bands, in r²SCAN+rVV10, touch or overlap only slightly, and that functional can close a real gap."]}, "run_times": {"this_property": ["r²SCAN+rVV10 relaxation in a fixed cell, 3 runs (5 atoms, 9×9×9 k-mesh, 1 step): 3 to 7 s each on 16 vCPUs (AMD EPYC), summing to 13 s.", "r²SCAN+rVV10 finite-difference Γ-point phonons with their ground state, 3 runs (5 atoms, 9×9×9 k-mesh): 24 to 47 s each on 16 vCPUs, summing to 98 s.", "Together these used 30 vCPU-minutes."]}}